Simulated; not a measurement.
{"formula": "Ba4Au3In", "space_group": "Pmm2", "property": "plasma frequency and Fermi velocity", "method": {"name": "r²SCAN", "program": "The DFT code and BoltzTraP2 26.3.1", "known_error": "In our tests on 28 metals, its plasma frequencies missed the measured ones by 13% in the median and were mostly too high, most of all in the magnets Fe and FeSn, at 1.7 and 2.6 times the measured."}, "notes": ["BoltzTraP2 interpolated the bands from 140 irreducible k-points. The sums over the Fermi surface are at 300 K, without spin–orbit coupling. The plasma frequency is Drude's, unscreened. All electrons are taken to have one mean free path λ, which isn't calculated. Correlations that make electrons heavier are left out."], "values": {"plasma_frequency_eV": 2.84, "rms_fermi_velocity_1e5_m_per_s": 4.2, "resistivity_times_mean_free_path_1e-16_ohm_m2": 27.6, "lowest_plasma_frequency_eV": 1.53, "highest_plasma_frequency_eV": 3.51, "resistivity_times_mean_free_path_along_best_axis_1e-16_ohm_m2": 18.4, "resistivity_times_mean_free_path_along_worst_axis_1e-16_ohm_m2": 87.2}, "structure": {"cell": {"a": 4.57, "b": 5.052, "c": 12.282}, "sites": [["Ba", "1a", 0, 0, 0], ["Ba", "1b", 0, 0.5, 0.2931], ["Ba", "1c", 0.5, 0, 0.5104], ["Ba", "1d", 0.5, 0.5, 0.7717], ["Au", "1a", 0, 0, 0.7154], ["Au", "1b", 0, 0.5, 0.5678], ["Au", "1c", 0.5, 0, 0.2098], ["In", "1d", 0.5, 0.5, 0.0799]], "relaxed_in": "r²SCAN", "starting_structure": "a calculated one from the Alexandria database"}, "ground_state": {"method": "r²SCAN", "program": "dft", "energy_above_hull_meV_per_atom": 43, "magnetic_order": "none"}, "notes_on_the_results": {"notes": ["The plasma frequency is 3.51 eV along b, 3.08 along a and 1.53 along c, with a root mean square of 2.84. On their own k-mesh, these sums have 0.62 states per eV and atom at the Fermi level.", "The resistivity times λ is 18.4 × 10⁻¹⁶ Ω m² along b, 23.2 along a and 87.2 along c, with a harmonic mean of 27.6."]}, "run_times": {"this_property": ["r²SCAN single point with band energies, 3 runs (8 atoms, 168 k-points): from 31 s (bands at 140 k-points) to 1.7 min (bands at 63 k-points) on 4 vCPUs, summing to 3.8 min.", "BoltzTraP2, band interpolation and Boltzmann transport, 2 runs (8 atoms, 7 bands): 4 s (140 irreducible k-points) and 5 s (63 irreducible k-points) on 4 vCPUs (AMD EPYC).", "Together these used 16 vCPU-minutes."]}}